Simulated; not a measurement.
{"formula": "InAsSe3", "space_group": "Cmc2_1", "property": "point defect", "of": {"defect": "Se on In's site"}, "method": {"name": "DD-RSH-CAM supercell at one k-point, with the atoms held where r²SCAN+rVV10 left them after a search in PBEsol, and corrected for its size", "program": "VASP 6.6.1, with our DFT code for the band gap and the permittivities, and pydefect 0.10.1 for the correction"}, "notes": ["Charges from +3 to −1 were calculated, in a supercell of 50 atoms whose images lie 10.1 Å apart. There, at one mean-value k-point, away from Γ, VASP relaxed 18 defect structures with PBEsol, and then, with r²SCAN+rVV10, the best at each charge that the defect held. A relaxation stops, often at its first step in the second functional, once it is predicted to gain under 4 meV more in the first or 8 meV in the second, and that gain is counted. One that runs out of steps may have up to 50 meV left. The size correction (after Kumagai and Oba) uses a static permittivity of 11 to 65 by axis.", "Only the nearest neighbours are listed, so longer bonds may be left out."], "caution": "The crystal's structure or ground state is in some doubt; see the notes after the results.", "structure": {"cell": {"a": 3.855, "b": 19.414, "c": 6.598}, "sites": [["In", "4a", 0, 0.162, 0], ["As", "4a", 0, 0.3522, 0.0001], ["Se", "4a", 0, 0.0791, 0.3424], ["Se", "4a", 0, 0.2502, 0.6535], ["Se", "4a", 0, 0.4164, 0.3236]], "relaxed_in": "r²SCAN+rVV10", "starting_structure": "a calculated one from the Alexandria database"}, "values": {"host_band_gap_eV": 1.25, "stable_charges": [1, -1], "further_charges_may_be_stable": true, "transition_levels": [{"charges": "+1/-1", "above_valence_band_eV": 0.68, "below_conduction_band_eV": 0.57}]}, "ground_state": {"method": "r²SCAN+rVV10", "program": "our DFT code", "energy_above_hull_meV_per_atom": 4, "magnetic_order": "none"}, "notes_on_the_results": {"notes": ["VASP then ran DD-RSH-CAM on three of the defect's structures and on the perfect cell, with the atoms held. Those are the states that were stable in r²SCAN or might become so, and the hybrid hasn't tested any other charge. The valence-band top is the perfect cell's highest level, moved by r²SCAN's step from its k-point to the true top, and the gap of 1.2 eV is DD-RSH-CAM's by our DFT code. DD-RSH-CAM's share of exact exchange falls from 100% at short range to 8% at long range, which is the inverse of the crystal's electronic permittivity, and is half way between at 0.4 Å.", "As the Fermi level rises through the gap, the defect's charge goes from +1 to −1. (+1/−1) lies 0.68 eV above the valence-band top and 0.57 eV below the conduction-band bottom. It takes more than one electron at once, but there the charge 0 lies 0.02 eV higher, so near that a negative U isn't shown.", "Counting from the valence-band top, the study from r²SCAN+rVV10's energies, in HSE06's gap of 1.2 eV, has (+1/−1) at 0.67 eV. That puts (+1/−1) 0.55 eV below HSE06's conduction-band bottom.", "At a charge of +1, it has 6 Se at 2.63 to 2.84 Å, where In had 6 Se at 2.72 to 2.86 Å. At a charge of −1, it has 3 Se at 2.42 to 2.94 Å, where In had 6 Se at 2.72 to 2.86 Å (of which 3 Se are now 3.01 to 3.46 Å away), and lies 0.4 Å off the site, and one Se atom has moved 0.7 Å away from the defect's site.", "The remaining notes are on the crystal's structure and ground state.", "The crystal's relaxation moved far from the starting structure.", "At its size, the gap in r²SCAN+rVV10 is typically 20 to 40% too narrow, by our tests, and can be under half the real one."], "on_the_method": {"known_error": "This sort of defect wasn't checked systematically, but donors' levels deeper than 0.1 eV were 0.4 eV from measured ones on average, and anion vacancies' 0.2 eV."}}, "run_times": {"this_property": ["Our DFT code, r²SCAN DFPT permittivity and Born charges with their ground state (10 atoms, 135 k-points, 288-point k-mesh for the density and further k-points of its own for the field's response): 4.1 min on 4 vCPUs (AMD EPYC 9R45).", "Our DFT code, RPA@r²SCAN dielectric matrix at one q-point with its ground state (10 atoms, 4 k-points, 1,030 empty bands, 150 eV screening cutoff): 27 s on 16 vCPUs (AMD EPYC).", "Our DFT code, DD-RSH-CAM single point (10 atoms, 80 k-points): 3.0 min on 16 vCPUs (Intel Xeon).", "Our DFT code, DD-RSH-CAM's screened stand-in single point with band energies (10 atoms, 80 k-points, bands at 6 k-points): 2.4 min on 16 vCPUs (AMD EPYC).", "Our DFT code, r²SCAN single point, 2 runs (10 atoms): 11 s (36 k-points) and 25 s (144 k-points) on 4 vCPUs (AMD EPYC).", "Our DFT code, r²SCAN single point with band energies, 3 runs (10 atoms, 36 k-points): from 12 s (bands at 35 k-points) to 18 s (bands at 66 k-points) on 4 vCPUs (AMD EPYC), summing to 42 s.", "Our DFT code, HSE06 single point with band energies (10 atoms, 80 k-points, bands at 6 k-points): 5.1 min on 16 vCPUs (Intel Xeon).", "Our DFT code, r²SCAN single point with band energies (10 atoms, 135 k-points, bands at 4 k-points): 14 s on 4 vCPUs (Intel Xeon).", "Our DFT code, r²SCAN DFPT Γ-point phonons, permittivity and Born charges with their ground state (10 atoms, 135 k-points, 600-point k-mesh for the density and further k-points of its own for the field's response): 2.2 min on 16 vCPUs (Intel Xeon).", "pydefect, finite-size charge corrections, 19 runs: 2 to 3 s each on 4 vCPUs, summing to 44 s.", "Its runs, timed or not, include those on the perfect crystal, and the semilocal search for the defect's structures."]}}